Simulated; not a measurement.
{"formula": "EuGeRuO6", "space_group": "P312", "property": "Mössbauer parameters", "of": {"nucleus": "151Eu"}, "method": {"name": "r²SCAN", "program": "dft", "known_error": "In our tests its isomer shifts missed 26 measured ones by 1.3 mm/s on average, of a range of 14."}, "notes": ["The parameters are for atoms at rest. Velocities are for the γ ray of 21.54 keV. The coupling is eQVzz, for the ground level's tabulated quadrupole moment Q of +903 mb (Stone, IAEA, INDC(NDS)-0833, 2021).", "The isomer shift is against EuF₃, from the density at the nucleus by a straight line that is fitted to the measured shifts of 26 sites. It spreads the shifts of Eu(II) about half as widely again as they are measured. For Eu(III) it has held only in oxides and a fluoride. Beside Cl and Br, r²SCAN left that ion partly divalent, and its shift 4 mm/s too low. We haven't compared this nucleus's calculated couplings with measured ones.", "Spin–orbit coupling is left out, which can move the gradients at and beside Eu. In our tests it moved some heavy elements' by next to nothing, and Bi's in Bi₂Se₃ by over half.", "The gradients are those of the magnetic state, whose order, uneven filling of the orbitals or slight distortion can give a site a gradient or an asymmetry that the structure's symmetry forbids.", "A range runs over a site's atoms, which the magnetic state makes differ.", "The remaining notes are on the crystal's structure and ground state.", "r²SCAN puts Eu's filled 4f levels too high, which narrows the gap of a compound of divalent Eu or closes it, and its volume can be 5% too small. It also binds trivalent Eu too weakly, by about 0.6 eV for each Eu atom beyond its usual error, in our test against measurement.", "Beside the open 4f shell of trivalent Ce, Eu or Yb, the gap in r²SCAN usually opens at the 4f levels, and was 4 to 8 times too narrow in our tests on five oxides.", "r²SCAN can choose the wrong magnetic order, or give one to a crystal that really has none."], "caution": "The crystal's structure or ground state is in some doubt; see the notes after the results.", "structure": {"cell": {"a": 5.053, "c": 5.011}, "sites": [["Eu", "1a", 0, 0, 0], ["Ge", "1d", "1/3", "2/3", 0.5], ["Ru", "1f", "2/3", "1/3", 0.5], ["O", "6l", 0.0072, 0.3724, 0.7105]], "relaxed_in": "r²SCAN", "starting_structure": "a calculated one, made by putting other elements into a structure from the Materials Project or the Crystallography Open Database and relaxing it with the learned potential PET-OMat"}, "values": {"sites": {"Eu": {"isomer_shift_mm_per_s": {"from": -0.1, "to": 0.2}, "quadrupole_coupling_mm_per_s": null}}}, "ground_state": {"method": "r²SCAN", "program": "dft", "energy_above_hull_meV_per_atom": 0, "magnetic_order": "antiferromagnetic"}, "notes_on_the_results": {"notes": ["At Eu the calculation gives a quadrupole coupling eQVzz of −11.16 mm/s, from Vzz = −8.88 at 69° to its shortest bond (to O) and η = 0.49 to 0.65, with Vzz in 10²¹ V/m².", "No quadrupole coupling is given as a value, since the f shell isn't half full, and this calculation can't be relied on for which of its orbitals are filled.", "No hyperfine field is given, since in our tests at Eu and Gd its contact part was 3 to 8 times the whole measured field.", "The remaining notes are on the crystal's structure and ground state.", "Its Eu has a moment of about 6 μB, which marks it as trivalent, or nearly so. The real trivalent ion has no moment in its ground state, since its orbital moment, which is left out here, cancels its spin. r²SCAN also puts its one empty majority-spin 4f level at or just above the Fermi level, which closes any real gap or makes it far too narrow.", "In its magnetic order, a distortion strains the crystal by up to 0.4% and shifts atoms by up to 0.02 Å, which is averaged out in the structure that is given.", "The ground state leaves out spin–orbit coupling, which is strong on Ru, and can change or remove the moments, and with them the order and any gap."]}, "run_times": {"this_property": ["r²SCAN single point with electric field gradients, with its SCF unconverged (36 atoms, 128 k-points, spin-polarised): 38 min on 16 vCPUs (Intel Xeon).", "r²SCAN single point with electric field gradients (36 atoms, 128 k-points, spin-polarised): 15 min on 32 vCPUs (Intel Xeon).", "Together these used 18 vCPU-hours."]}}